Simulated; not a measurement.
{"formula": "KBiCdCl6", "space_group": "P-31c", "property": "relaxed structure and formation energy", "method": {"name": "r²SCAN+rVV10", "program": "dft"}, "notes": ["A learned potential took the relaxation's first steps, and DFT finished it. No distortion of lower symmetry was looked for, except any that an order of spins or orbitals brings, so the crystal may be unstable against one.", "The values with spin–orbit coupling rest on a further run, with no atom moved. All the others leave it out. In our tests on four compounds of Pb, formation energies lay 0.12 eV per atom below measured enthalpies on average without the coupling, and 0.03 below with it.", "The hull is built from a list of measured and predicted phases of these elements, in the same method. Most of those were relaxed by a learned potential and then loosely by DFT, which in a few left the potential's cell as it was.", "Without spin–orbit coupling, which lowers free atoms of Tl, Pb, Bi and Po, the cohesive energy is too high.", "The formation energy is relative to bcc K, rhombohedral Bi, hcp Cd and Cl₂ molecules.", "Our list of phases has no other structure of this formula, so none was compared.", "Without spin–orbit coupling, the gap in r²SCAN+rVV10 of a compound of Pb, Bi or Po can be far wider than the real one, as it is in PbTe and Bi₂Te₃.", "With spin–orbit coupling a gap in r²SCAN+rVV10 is usually too narrow, so it needn't be nearer the real one than the gap without."], "values": {"formation_energy_eV_per_atom": -1.545, "energy_above_hull_meV_per_atom": 20, "cohesive_energy_eV_per_atom": 2.95, "band_gap_eV": 4.45, "gap_is_direct": false, "least_direct_gap_eV": 4.54, "density_g_per_cm3": 3.5, "volume_Å3_per_atom": 30.25, "magnetic_order": "none", "formation_energy_with_spin_orbit_eV_per_atom": -1.495, "band_gap_with_spin_orbit_eV": 3.41, "least_direct_gap_with_spin_orbit_eV": 3.44, "dimensions_of_bonding": 3, "is_polar": false, "nearest_neighbours_Å": {"Cd–Cl": 2.63, "Bi–Cl": 2.72, "K–Cl": 3.09}, "neighbours": {"K": "6 Cl at 3.09 Å [KCl₆ octahedron]", "Bi": "6 Cl at 2.72 Å [BiCl₆ octahedron, angles 82 to 96°]", "Cd": "6 Cl at 2.63 Å [CdCl₆ octahedron, angles 85 to 96°]", "Cl": "1 Cd at 2.63 Å, 1 Bi at 2.72 Å (Cd–Cl–Bi 97°) and 1 K at 3.09 Å"}, "lowest_mixture_of_other_formulas": [{"formula": "K2BiCl5", "space_group": "Pnma", "share_of_atoms": 0.444, "formation_energy_eV_per_atom": -1.835, "structure_is_from": "Alexandria"}, {"formula": "CdCl2", "space_group": "R-3m", "share_of_atoms": 0.333, "formation_energy_eV_per_atom": -1.429, "structure_is_from": "the Materials Project"}, {"formula": "BiCl3", "space_group": "Cmc2_1", "share_of_atoms": 0.222, "formation_energy_eV_per_atom": -1.23, "structure_is_from": "our own calculations"}], "energy_above_that_mixture_meV_per_atom": 20}, "structure": {"cell": {"a": 6.936, "c": 13.066}, "sites": [["K", "2b", 0, 0, 0], ["Bi", "2c", "1/3", "2/3", 0.25], ["Cd", "2d", "2/3", "1/3", 0.25], ["Cl", "12i", 0.0097, 0.3728, 0.6334]], "relaxed_in": "r²SCAN+rVV10", "before_relaxation": {"source": "a calculated one from the Alexandria database", "space_group": "P-31c", "cell": {"a": 7.038, "c": 13.803}, "sites": [["K", "2b", 0, 0, 0], ["Bi", "2c", "1/3", "2/3", 0.25], ["Cd", "2d", "2/3", "1/3", 0.25], ["Cl", "12i", 0.0074, 0.3727, 0.6387]]}}, "notes_on_the_results": {"notes": ["Through its 6 Cl, Bi shares edges with 3 Cd. Through its 6 Cl, Cd shares edges with 3 Bi. That count leaves out K.", "No moments survive from a start with parallel spins.", "The band gap is indirect, from M to Γ. The least direct gap lies at Γ."], "on_the_method": {"known_error": "On compounds with a large volume per atom in our tests, it missed measured formation enthalpies by 0.06 eV per atom and volumes by 1.7% on average. Its competing phases and elements may have used any of our builds. Put on one zero, their energies agreed within 0.13 meV per atom in nine of ten, but about one magnetic run in fifty ended in another state."}}, "run_times": {"relaxation_and_ground_state": ["The learned potential PET-MAD, first guess at the structure, which DFT may not use (18 atoms): 12 s on 4 vCPUs (AMD EPYC).", "r²SCAN+rVV10 single point, 3 runs (18 atoms): from 6 s (12 k-points) to 41 s (32 k-points, spin-polarised) on 4 vCPUs (Intel Xeon), summing to 75 s.", "r²SCAN+rVV10 relaxation (18 atoms, 32 k-points, 6 steps): 15 s on 16 vCPUs (Intel Xeon).", "r²SCAN+rVV10 single point with band energies (18 atoms, 32 k-points, bands at 25 k-points): 10 s on 16 vCPUs (Intel Xeon).", "r²SCAN+rVV10 single point with band energies (18 atoms, 32 k-points, bands at 9 k-points): 15 s on 4 vCPUs (Intel Xeon).", "r²SCAN+rVV10+SOC single point with band energies, 2 runs (18 atoms, 12 k-points): 13 s (bands at 8 k-points) and 23 s (with a search for the band edges over many further k-points) on 16 vCPUs.", "Together these used 23 vCPU-minutes."]}}